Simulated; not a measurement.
{"formula": "Ba5Zn2Sn", "space_group": "I4/mcm", "property": "orbital make-up of the electronic states", "method": {"name": "r²SCAN, with Löwdin's projections of the states", "program": "our DFT code", "known_error": "In our tests on 61 crystals, our DFT code and VASP agreed within 0.05 eV on a centre and 1 point on a share nine times in ten, but another choice of orbitals often changes a share by 10 to 60% of itself, and typically moves a centre by 0.1 eV, or by 0.3 for an early metal's d and 0.7 for a metal's p."}, "notes": ["Our DFT code projects the states on free atoms' orbitals, made orthogonal by Löwdin's method, and our own script averages over energy, so counts and shares are approximate.", "A shell's centre is the mean energy of the middle 80% of its filled states, over all its element's atoms, and its marks are the means around their 10% and 90% points. Its count includes its share of the bonds, so a formally empty shell has one too.", "In our tests against measurement (in arXiv:1505.05245 and arXiv:2007.11150), r²SCAN put the d states of Zn and Cd 1.6 to 3.2 eV too high.", "Energies are from the Fermi level, and states are counted down to −17 eV. A shell may have gaps between its marks, so its centre is a mean and needn't be a level. Weight in a distant band can pull a mark far out, and the centre too.", "Densities of states are of both spins, and are converged to about 5%, except beside narrow peaks and in dips. Those at the Fermi level are averaged over about 0.1 eV, so beside a steep edge they take in its tail.", "The rest of the states lies in shells that aren't named, such as most elements' outer s, or in no orbital, as between the atoms. Most metals' empty p shells aren't projected on, so their neighbours' counts and shares take in part of that weight.", "The empty d shell of Ba is projected on for the shares, and not for the counts.", "The d shell of Ba is wide enough to take in part of the neighbours' states, so its weight at the Fermi level can be too high.", "These states are calculated without spin–orbit coupling, which would split Ba 5p and Sn 5p.", "The remaining notes are on the crystal's structure and ground state.", "r²SCAN can give a metal moments that are too large, or that the real one lacks, and can choose the wrong order."], "caution": "The crystal's structure or ground state is in some doubt; see the notes after the results.", "values": {"filled_shells": {"Ba 5p": {"electrons_per_atom": 6.0, "centre_eV": -14.46, "lower_mark_eV": -14.9, "upper_mark_eV": -14.2}, "Zn 3d": {"electrons_per_atom": 10.0, "centre_eV": -7.12, "lower_mark_eV": -7.4, "upper_mark_eV": -6.9}, "Sn 5s": {"electrons_per_atom": 1.8, "centre_eV": -6.54, "lower_mark_eV": -6.7, "upper_mark_eV": -5.6}, "Sn 5p": {"electrons_per_atom": 4.4, "centre_eV": -1.16, "lower_mark_eV": -1.9, "upper_mark_eV": -0.5}}, "states_at_the_fermi_level_per_eV_per_atom": 0.67, "mean_states_per_eV_per_atom_in_ranges_from_the_fermi_level": {"−1.5 to 0 eV": 0.79, "−0.3 to 0 eV": 0.66, "0 to 0.3 eV": 0.67, "0 to 1.5 eV": 1.21}, "shares_at_the_fermi_level_percent": {"Ba 5d": 68, "Sn 5p": 5, "the rest": 27}, "states_at_the_fermi_level_per_eV_per_atom_of_its_element": {"Ba 5d": 0.73, "Zn 3d": 0.005, "Sn 5s": 0.009, "Sn 5p": 0.26}}, "structure": {"cell": {"a": 8.854, "c": 17.006}, "sites": [["Ba", "4c", 0, 0, 0], ["Ba", "16l", 0.1804, 0.6804, 0.146], ["Zn", "8h", 0.3986, 0.8986, 0], ["Sn", "4a", 0, 0, 0.25]], "relaxed_in": "r²SCAN", "starting_structure": "a calculated one from the Alexandria database"}, "ground_state": {"method": "r²SCAN", "program": "our DFT code", "energy_above_hull_meV_per_atom": 35, "magnetic_order": "ferromagnetic"}, "notes_on_the_results": {"notes": ["Within 1.5 eV of the Fermi level the density of states, per eV and atom and averaged over about 0.1 eV, is highest (1.78) at +1.15 eV. Within 1.5 eV of the Fermi level it is lowest (0.59) at +0.10 eV.", "The remaining notes are on the crystal's structure and ground state.", "A distortion to a lower symmetry strains the crystal by up to 0.3% and shifts atoms by up to 0.03 Å, which is averaged out in the structure that is given."]}, "run_times": {"this_property": ["Our DFT code, r²SCAN single point with density of states, 2 runs (16 atoms, 5×5×5 k-mesh, 9×9×9 k-mesh for the density of states, spin-polarised): 5.9 to 8.3 min each on 16 vCPUs (AMD EPYC).", "Of these, the runs added for the analysis of the shells (methods run: r²SCAN) used 2.2 vCPU-hours.", "Of these, the runs added for the analysis of the Fermi level (methods run: r²SCAN) used 94 vCPU-minutes.", "A calculation may also rest on runs that weren't added for it."]}}